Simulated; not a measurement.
{"formula": "CsHIBr", "space_group": "Pm", "property": "electric field gradients and quadrupole couplings", "method": {"name": "r²SCAN+rVV10", "program": "dft", "known_error": "In our tests on 74 crystals, 83 quadrupole couplings of various elements lay typically 10% from the measured ones, and within 25% four times in five, though small ones can be far off."}, "notes": ["The gradients are for atoms at rest. Vzz is the tensor's principal value of largest size. A coupling is the size of eQVzz/h, for the isotope's tabulated quadrupole moment Q (Stone, IAEA, INDC(NDS)-0833, 2021).", "Spin–orbit coupling is left out, which can move the gradients at and beside I. In our tests it moved some heavy elements' by next to nothing, and Bi's in Bi₂Se₃ by over half.", "Our tests had no ²H.", "The remaining notes are on the crystal's structure and ground state.", "The gap of a halide in r²SCAN+rVV10 is typically 25 to 35% too narrow, by our tests.", "With spin–orbit coupling a gap in r²SCAN+rVV10 is usually too narrow, so it needn't be nearer the real one than the gap without."], "structure": {"cell": {"a": 5.638, "b": 4.89, "c": 6.038, "beta": 100.1}, "sites": [["Cs", "1a", 0, 0, 0], ["H", "1b", 0.3057, 0.5, 0.7524], ["I", "1b", 0.0186, 0.5, 0.4998], ["Br", "1b", 0.5005, 0.5, 0.984]], "relaxed_in": "r²SCAN+rVV10", "starting_structure": "a calculated one from the Alexandria database"}, "values": {"sites": {"Cs": {"Vzz_1e21_V_per_m2": 1.75, "asymmetry": 0.66, "isotope": "133Cs", "quadrupole_coupling_size_MHz": 0.145, "highest_NQR_line_MHz": 0.03}, "H": {"Vzz_1e21_V_per_m2": 0.56, "asymmetry": 0.01, "isotope": "2H", "quadrupole_coupling_size_MHz": 0.039, "highest_NQR_line_MHz": 0.029}, "I": {"Vzz_1e21_V_per_m2": 30.9, "asymmetry": 0.04, "isotope": "127I", "quadrupole_coupling_size_MHz": 514, "highest_NQR_line_MHz": 154}, "Br": {"Vzz_1e21_V_per_m2": 36.7, "asymmetry": 0.08, "Vzz_axis": "towards a neighbouring H", "isotope": "79Br", "quadrupole_coupling_size_MHz": 274, "highest_NQR_line_MHz": 137}}}, "ground_state": {"method": "r²SCAN+rVV10", "program": "dft", "energy_above_hull_meV_per_atom": 53, "magnetic_order": "none"}, "notes_on_the_results": {"notes": ["By Löwdin's projections, Br's p orbital along the axis of Vzz holds 1.50 electrons, and the two across it 1.89 each on average. These counts move charge from anions to cations, so they compare only between sites with like neighbours, and to about 0.03 electron. In our tests such counts followed large changes of a gradient, but not always those of about 10%."]}, "run_times": {"this_property": ["r²SCAN+rVV10 single point with electric field gradients (4 atoms, 240 k-points): 19 s on 4 vCPUs (Intel Xeon).", "r²SCAN+rVV10 single point (4 atoms, 240 k-points): 30 s on 4 vCPUs (Intel Xeon).", "Together these used 3.3 vCPU-minutes."]}}